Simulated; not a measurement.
{"formula": "K2GeSe3", "space_group": "P-1", "property": "dielectric response", "method": {"name": "r²SCAN perturbation theory for the field, and r²SCAN+rVV10 finite displacements for the vibrations, at 0 K", "program": "dft", "known_error": "In our tests against measurements, in r²SCAN, electronic permittivities of main-group and closed-shell compounds were typically 4% too high (65 crystals), and static ones under 20 were 4% off (85, mostly measured at room temperature)."}, "notes": ["The indices and the reflectance, at normal incidence, hold well below the gap and above the vibrations, and the polarisability is by Clausius and Mossotti's relation. A single permittivity is a mean over directions, and the single index and the reflectance follow from the mean electronic permittivity. The principal indices are listed lowest first, and the birefringence is their spread.", "Tensors have x along a and y in the plane of a and b, and a Born tensor is that of the atom at its site's listed position, with a row for each direction of the field. An element's sites are numbered in the structure's order.", "The listed frequencies are harmonic, at Γ and transverse, with each degenerate set given once. Stability away from Γ wasn't calculated.", "The remaining notes are on the crystal's structure and ground state.", "The gap in r²SCAN+rVV10 is typically 20 to 30% too narrow, by our tests."], "structure": {"cell": {"a": 6.811, "b": 7.371, "c": 8.497, "alpha": 74.47, "beta": 72.64, "gamma": 66.77}, "sites": [["K", "2i", 0.1004, 0.2023, 0.1176], ["K", "2i", 0.3563, 0.5368, 0.3146], ["Ge", "2i", 0.3594, 0.0596, 0.6872], ["Se", "2i", 0.1564, 0.3874, 0.716], ["Se", "2i", 0.2761, 0.9552, 0.4705], ["Se", "2i", 0.3708, 0.8132, 0.921]], "relaxed_in": "r²SCAN+rVV10", "starting_structure": "a calculated one from the Materials Project"}, "values": {"static_permittivity": 7.44, "electronic_permittivity": 4.17, "ionic_permittivity": 3.28, "refractive_index": 2.04, "principal_refractive_indices": [1.968, 2.042, 2.113], "birefringence": 0.144, "reflectance_below_the_gap": 0.117, "electronic_polarisability_Å3_per_formula_unit": 22.6, "static_permittivity_tensor": [[6.85, 0.03, -0.44], [0.03, 7.7, -0.21], [-0.44, -0.21, 7.78]], "electronic_permittivity_tensor": [[3.94, -0.1, -0.15], [-0.1, 4.18, 0.06], [-0.15, 0.06, 4.39]], "born_charges_e": [{"site": "K1", "mean": 1.2, "tensor": [[1.24, -0.09, -0.05], [-0.01, 1.1, 0.3], [-0.01, 0.14, 1.27]]}, {"site": "K2", "mean": 1.2, "tensor": [[1.11, 0.12, 0.02], [0.01, 1.28, -0.21], [0, -0.11, 1.21]]}, {"site": "Ge", "mean": 2.36, "tensor": [[1.29, -0.11, -0.25], [-0.15, 2.57, 0.21], [-0.24, 0.29, 3.23]]}, {"site": "Se1", "mean": -1.63, "tensor": [[-1.12, 0.33, 0.15], [0.24, -2.41, -0.17], [0.16, -0.34, -1.35]]}, {"site": "Se2", "mean": -1.57, "tensor": [[-1.53, -0.21, 0.03], [-0.12, -1.11, -0.48], [0.08, -0.51, -2.08]]}, {"site": "Se3", "mean": -1.57, "tensor": [[-1.0, -0.03, 0.1], [0.02, -1.43, 0.35], [0.01, 0.54, -2.28]]}], "infrared_active_frequencies_cm-1": [49, 60, 77, 90, 104, 106, 108, 115, 117, 135, 140, 201, 251, 266, 316], "permittivity_that_each_adds": [0.09, 0.36, 0.37, 0.11, 0.13, 0.4, 0.26, 0.19, 0.18, 0.25, 0.32, 0.06, 0.24, 0.15, 0.16], "other_optical_frequencies_cm-1": [39, 40, 59, 71, 80, 92, 98, 100, 114, 121, 123, 130, 136, 149, 191, 216, 296, 315], "highest_polar_longitudinal_frequency_cm-1": 334}, "ground_state": {"method": "r²SCAN+rVV10", "program": "dft", "energy_above_hull_meV_per_atom": 0, "magnetic_order": "none"}, "notes_on_the_results": {"notes": ["Of the 3.28 that the ions add to the mean permittivity, 0.40 comes from the vibration at 106 cm⁻¹ (kinetic energy 59% K and 35% Se), 0.37 from that at 77 cm⁻¹ (46% K, 39% Se and 15% Ge) and 0.36 from that at 60 cm⁻¹ (83% Se and 16% K). The polar vibrations' mean frequency, weighted by what each adds and taken over inverse squares, is 101 cm⁻¹. That leaves out those under 60 cm⁻¹, which together add only 0.09.", "The lowest optical vibration's kinetic energy is 65% Se and 27% K, and the highest one's 64% Ge and 36% Se.", "The structure's symmetry forbids piezoelectricity."]}, "run_times": {"this_property": ["r²SCAN+rVV10 finite-difference Γ-point phonons with their ground state (12 atoms, 48 k-points): 2.8 min on 16 vCPUs (AMD EPYC).", "r²SCAN DFPT permittivity and Born charges with their ground state (12 atoms, 48 k-points, further k-points of its own for the field's response): 35 s on 16 vCPUs (Intel Xeon).", "Together these used 54 vCPU-minutes."]}}